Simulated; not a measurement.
{"formula": "RbCuCrF6", "space_group": "C2", "property": "magnetic ground state among collinear orders", "method": {"name": "r²SCAN+U (U = 1 eV on Cr)", "program": "dft", "known_error": "On oxides and halides with a U in our tests, it told rightly whether a magnet has a net moment or is an antiferromagnet in 158 of 184, missed measured ordered moments by 0.3 μB on average, and gave an order to 10 of 11 that really have none. Its competing phases and elements may have used any of our builds. Put on one zero, their energies agreed within 0.13 meV per atom in nine of ten, but about one magnetic run in fifty ended in another state."}, "notes": ["The moments are spins alone, and a site's is that within a sphere whose radius is about 0.4 of its atom's shortest bond.", "A label such as F3 counts that element's sites, in the structure's order."], "caution": "Some of these results are doubtful; see the notes after them.", "values": {"magnetic_order": "antiferromagnetic", "kind_of_order_is_decided_in_this_method": true, "net_moment_μB_per_formula_unit": 0.0, "site_moments_μB": {"Cu": [0.77, -0.77], "Cr": [2.38, -2.38], "F3": [0.11, -0.11]}, "list_of_orders": [{"order": "the ground state's order (spins opposed in half of the Cu–Cu pairs at 3.47 Å, 3/4 of the Cr–Cu pairs at 3.65 Å and half of the Cr–Cr pairs at 3.67 Å)", "energy_meV_per_magnetic_atom": -11.1}, {"order": "spins opposed in half of the Cu–Cu pairs at 3.47 Å, 3/4 of the Cr–Cu pairs at 3.65 Å and none of the Cr–Cr pairs at 3.67 Å", "energy_meV_per_magnetic_atom": -10.8}, {"order": "spins opposed in half of the Cu–Cu pairs at 3.47 Å, half of the Cr–Cu pairs at 3.65 Å and all of the Cr–Cr pairs at 3.67 Å", "energy_meV_per_magnetic_atom": -9.8}, {"order": "Cr opposed to Cu (spins opposed in none of the Cu–Cu pairs at 3.47 Å, all of the Cr–Cu pairs at 3.65 Å and none of the Cr–Cr pairs at 3.67 Å)", "energy_meV_per_magnetic_atom": -7.4}, {"order": "parallel spins", "energy_meV_per_magnetic_atom": 0}]}, "structure": {"cell": {"a": 9.938, "b": 10.535, "c": 6.962, "beta": 132.36}, "sites": [["Rb", "2a", 0, 0, 0], ["Rb", "2b", 0, 0.2676, 0.5], ["Cu", "4c", 0.0001, 0.6655, 0.253], ["Cr", "4c", 0.2495, 0.9193, 0.7481], ["F", "2a", 0, 0.3664, 0], ["F", "2a", 0, 0.7296, 0], ["F", "2b", 0, 0.5942, 0.5], ["F", "2b", 0, 0.9756, 0.5], ["F", "4c", 0.1973, 0.7892, 0.8811], ["F", "4c", 0.2068, 0.5519, 0.391], ["F", "4c", 0.2132, 0.8094, 0.5025], ["F", "4c", 0.2205, 0.5328, 0.0156]], "relaxed_in": "r²SCAN+U (U = 1 eV on Cr)", "starting_structure": "a calculated one from the Materials Project"}, "ground_state": {"method": "r²SCAN+U", "program": "dft", "energy_above_hull_meV_per_atom": 15}, "notes_on_the_results": {"notes": ["By their coarse meshes of k-points, the list's energies can be several meV off.", "The crystal's relaxation began in space group Imma with 18 atoms in the primitive cell, and didn't keep that symmetry.", "The crystal lies 15 meV per atom above another structure of this formula, one built by analogy with a form of KCuCrF₆, in space group P2_1/c.", "Spins are parallel out to 3.44 Å, and opposed in all of the Cu–Cu pairs at 3.52 Å and in all of the Cr–Cu pairs at 3.60 Å. The pairs that F bridges at over 140° are Cr–F–Cr at 3.67 Å (144°), all parallel; and Cr–F–Cr at 3.68 Å (146°), all opposed.", "This is the lowest state found from 14 collinear starts. The list's distances and energies, per Cu or Cr atom, are from rougher runs with fewer k-points, on the structure to which parallel spins first relaxed. With the two compared states relaxed and with the full k-points, this state lies 13.0 meV per Cu or Cr atom below parallel spins. The list leaves out further states, from −7.5 up.", "Parallel spins gain 3.8 meV per Cu or Cr atom by a distortion that changes the crystal's symmetry, to which an opposed order led, and the comparison allows for that.", "The crystal has moments on Cu, which has no U, and in our tests on such compounds the gap in r²SCAN+U was typically a third of HSE06's."]}}